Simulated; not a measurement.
{"formula": "Au3Zn", "space_group": "I4_1/acd", "property": "relaxed structure and formation energy", "method": {"name": "r²SCAN", "program": "dft", "known_error": "On alloys and other crystals with few anions or none in our tests, it missed measured formation enthalpies by 0.05 eV per atom and volumes by 1.5% on average. Its competing phases and elements may have used any of our builds. Put on one zero, their energies agreed within 0.13 meV per atom in nine of ten, but about one magnetic run in fifty ended in another state."}, "notes": ["A learned potential took the relaxation's first steps, and DFT finished it. No distortion of lower symmetry was looked for, except any that an order of spins or orbitals brings, so the crystal may be unstable against one.", "The values with spin–orbit coupling rest on a further run, with no atom moved. All the others leave it out.", "The hull is built from a list of measured and predicted phases of these elements, in the same method. Most of those were relaxed by a learned potential and then loosely by DFT, which in a few left the potential's cell as it was.", "In our tests the cohesive energies of 22 transition metals missed by 0.4 eV per atom on average, and a compound carries its elements' errors in proportion.", "The states at the Fermi level are averaged over about 0.1 eV.", "A label such as Au1 counts that element's sites, in the structure's order.", "The formation energy is relative to fcc Au and hcp Zn."], "structure": {"origin_choice": 2, "cell": {"a": 5.67, "c": 33.104}, "sites": [["Au", "16d", 0, 0.25, 0.3155], ["Au", "16e", 0.2488, 0, 0.25], ["Au", "16f", 0.18, 0.43, 0.125], ["Zn", "16d", 0, 0.25, 0.0565]], "relaxed_in": "r²SCAN", "before_relaxation": {"source": "a measured one from the Crystallography Open Database", "space_group": "I4_1/acd", "origin_choice": 2, "cell": {"a": 5.586, "c": 33.4}, "sites": [["Au", "16d", 0, 0.25, 0.317], ["Au", "16e", 0.25, 0, 0.25], ["Au", "16f", 0.19, 0.44, 0.125], ["Zn", "16d", 0, 0.25, 0.057]]}}, "values": {"formation_energy_eV_per_atom": -0.149, "energy_above_hull_meV_per_atom": 0, "cohesive_energy_eV_per_atom": 3.08, "band_gap_eV": 0.0, "states_at_fermi_level_per_eV_per_atom": 0.2, "unenhanced_sommerfeld_coefficient_mJ_per_K2_per_mol_of_atoms": 0.48, "density_g_per_cm3": 16.38, "volume_Å3_per_atom": 16.63, "magnetic_order": "none", "formation_energy_with_spin_orbit_eV_per_atom": -0.157, "band_gap_with_spin_orbit_eV": 0.0, "states_at_fermi_level_with_spin_orbit_per_eV_per_atom": 0.21, "dimensions_of_bonding": 3, "is_polar": false, "nearest_neighbours_Å": {"Au–Zn": 2.69}, "neighbours": {"Au1": "4 Zn at 2.85 Å and 8 Au (4 at 2.87, 2 at 2.95 and 2 at 2.96 Å) [distorted cuboctahedron]", "Au2": "4 Zn (2 at 2.74 and 2 at 2.75 Å) and 8 Au (4 at 2.84, 2 at 2.95 and 2 at 2.96 Å) [cuboctahedron]", "Au3": "2 Zn at 2.69 Å and 9 Au (4 at 2.87, 1 at 2.89 and 4 at 2.94 Å)", "Zn": "10 Au at 2.69 to 2.85 Å"}, "lowest_mixture_of_other_formulas": [{"formula": "Au5Zn", "space_group": "Cmmm", "share_of_atoms": 0.5, "formation_energy_eV_per_atom": -0.089, "structure_is_from": "Alexandria"}, {"formula": "Au2Zn", "space_group": "Immm", "share_of_atoms": 0.5, "formation_energy_eV_per_atom": -0.172, "structure_is_by_analogy": true}], "energy_above_that_mixture_meV_per_atom": -18}, "measured": ["Measured at an unlisted temperature: a = 5.586 Å and c = 33.400 Å (Iwasaki, Journal of the Physical Society of Japan, 1962; COD 1510519). The relaxed volume is 2.1% larger. In the measured cell, the relaxed fractional coordinates put every atom within 0.08 Å of its measured place.", "Measured: volume 16.28 Å³/atom (diffraction)."], "notes_on_the_results": {"notes": ["Another structure of this formula, a measured one (COD 1510522) in space group Cmce, is level with the crystal, and has nearly the same volume.", "The relaxed crystal is itself among the listed phases, one from the Materials Project, and the Materials Project or the COD lists a sample in its space group.", "No lower state came from starting with parallel spins."]}, "run_times": {"relaxation_and_ground_state": ["The learned potential PET-MAD, first guess at the structure, which DFT may not use (32 atoms): 19 s on 4 vCPUs (AMD EPYC).", "r²SCAN single point, 2 runs (32 atoms): 52 s (72 k-points, light settings) and 62 s (25 k-points, spin-polarised) on 4 vCPUs (Intel Xeon).", "r²SCAN single point, 3 runs (32 atoms): from 15 s to 18 s (both of those: 72 k-points, spin-polarised, light settings) on 16 vCPUs (AMD EPYC), summing to 50 s.", "r²SCAN relaxation (32 atoms, 100 k-points, 5 steps): 28 s on 16 vCPUs (Intel Xeon).", "r²SCAN single point with band energies (32 atoms, 100 k-points, bands at 62 k-points): 44 s on 16 vCPUs (Intel Xeon).", "r²SCAN single point with density of states (32 atoms, 49 k-points, 392-point k-mesh for the density of states): 14 s on 16 vCPUs (AMD EPYC).", "r²SCAN+SOC single point with density of states (32 atoms, 49 k-points, 392-point k-mesh for the density of states): 2.8 min on 16 vCPUs (Intel Xeon).", "Together these used 90 vCPU-minutes."]}}